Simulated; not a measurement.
{"formula": "Li4Ga3Si3O12Cl", "space_group": "P-43n", "property": "large polarons", "method": {"name": "r²SCAN, by Fröhlich's model and Feynman's solution of it, from the band masses, the Born charges and the vibrations at Γ", "program": "dft", "known_error": "In our tests on six simple semiconductors and halides, the electrons' coupling lay within 20% of the value that follows from measurements in five (listed by Devreese, arXiv:cond-mat/0004497) and was half of it in CuCl (whose measured phonon we took from memory), and holes, edges of d or f bands and compounds of Pb, Bi or Po weren't tested."}, "notes": ["Masses are in electron masses, at the polar phonons' energy from each band edge, and α is the Fröhlich coupling. The model leaves out short-range forces, which can trap a carrier whatever its α.", "The remaining notes are on the crystal's structure and ground state.", "The gap in r²SCAN is typically 20 to 30% too narrow, by our tests."], "values": {"electron_frohlich_coupling": 2.2, "electron_polaron_binding_meV": 160, "electron_polaron_mass_m_e": 0.8, "hole_frohlich_coupling": 9.8, "hole_polaron_binding_meV": null, "hole_polaron_mass_m_e": null, "mean_longitudinal_polar_phonon_meV": 71}, "structure": {"cell": {"a": 8.495}, "sites": [["Li", "8e", 0.171, 0.171, 0.171], ["Ga", "6c", 0.25, 0.5, 0], ["Si", "6d", 0.25, 0, 0.5], ["O", "24i", 0.0998, 0.3739, 0.6453], ["Cl", "2a", 0, 0, 0]], "relaxed_in": "r²SCAN", "starting_structure": "a calculated one from the Materials Project"}, "ground_state": {"method": "r²SCAN", "program": "dft", "energy_above_hull_meV_per_atom": 5, "magnetic_order": "none"}, "notes_on_the_results": {"notes": ["ε∞ is 2.52 and ε₀ is 5.39, and 1/ε∞ − 1/ε₀, as a mean over directions, is 0.212. The longitudinal polar modes that screen most lie between 38 and 125 meV. One mean stands for them only roughly.", "Electrons, at Γ: the conductivity mass is 0.52, and α uses ⟨√m⟩² = 0.51. Summed over the polar modes, α is 2.20, and with a mean phonon of 71 meV the length √(ħ/2mω) is 10.2 Å. The polaron is bound by 160 meV, and its mass is 0.80.", "Holes, at Γ: the conductivity mass is 23, and α uses ⟨√m⟩² = 10, over 6 bands. Summed over the polar modes, α is 9.80, and with a mean phonon of 71 meV the length √(ħ/2mω) is 2.3 Å. The polaron is bound by 924 meV, and its mass is 2300. The bands' mixing, which is left out, would make the polaron heavier. By direction and band, the masses run from about 2.1 to 25 or more, so one mass stands for them only roughly. The polaron's binding and mass count as no value, since so strongly coupled a carrier may well trap itself and hop, which a large polaron's model doesn't describe. Many carriers would lie further from the edge than the band was followed, so the conductivity mass and the polaron's mass are rough.", "Each band within 0.12 eV of an edge is calculated out to 0.4 Å⁻¹ from it, and interpolated smoothly between the calculated directions. The conductivity mass is from the carriers' mean squared speed in those bands, by Boltzmann's weights. Their kT is set to two fifths of the phonons' energy, so that a parabolic band's current would be carried at that energy.", "For the coupling and the range of masses, a band is taken as a parabola in each direction, which understates α and the polaron's mass where it flattens further out. Where it doesn't reach the phonons' energy, the parabola is fitted where it comes nearest to that, and is rough. In the coupling, a split-off band counts by its Boltzmann factor at 300 K, or is left out if it's over 0.04 eV away and flat in some direction. A polaron's mass is the conductivity mass times the factor that Feynman's whole solution gives for the ellipsoid that best fits its band."]}, "run_times": {"this_property": ["r²SCAN DFPT Γ-point phonons, permittivity and Born charges with their ground state (46 atoms, 3×3×3 k-mesh, further k-points of its own for the field's response): 4.3 min on 4 vCPUs (Intel Xeon 6975P-C).", "r²SCAN single point with band energies (46 atoms, 3×3×3 k-mesh, bands at 49 k-points): 70 s on 16 vCPUs (Intel Xeon).", "Together these used 36 vCPU-minutes."]}}